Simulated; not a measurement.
{"step": "Al(N(CH3)2)3Cl* → Al(N(CH3)2)2Cl* + N(CH3)2*", "face": "θ-CuAl₂(101)", "about": "Part of a network of reactions for the thermal atomic layer deposition of CuAl2 on itself. The slab was cut from the crystal at rev-vdW-DF2's lattice (a = 6.044, c = 4.870 Å), and is 6.3 Å thick, with its lowest 42% of atoms held and Al and Cu outermost. In rev-vdW-DF2 its surface energy is 20% above that of the lowest face that was tried, (001), at chemical potentials midway between those of the film's equilibria with its two neighbouring solids. In rev-vdW-DF2's tests of this slab with Cl, CO and an adatom, a finer k-mesh than the energies' moved an energy of adsorption by up to 0.03 eV (2.5%), a wider cell (where the site was the same) by 0.01 eV (1.1%), and more held layers by 0.11 eV (10.4%), where the percentages are of those energies' mean size. By rev-vdW-DF2's static energies this ending would take up more Al even at the film's Al-poor limit, so a lone fragment here binds to a face that would probably be partly covered. The film is taken to be this form of the crystal, though it may grow in another, or be amorphous.", "method": "Plane-wave PAW DFT in our DFT code. rev-vdW-DF2 made the structures and vibrations, from starts that learned potentials proposed, and r²SCAN+rVV10, optB88-vdW and RPBE are single points on those structures. optB88-vdW is close kin to rev-vdW-DF2, so their agreement shows little, and RPBE has no dispersion, so it binds large fragments too weakly. A star marks what is adsorbed. Each fragment is alone in its cell on a clean face, where a film that grows is crowded and rough. Energies are electronic, with no zero-point energy unless they say so. The slab is Al64Cu32, with its lowest 40 atoms held, in a cell of 1.88 nm² by 25 Å, with a dipole correction. Its k-mesh is 2×2 shifted for structures and 2×2 shifted for energies, which are extrapolated from a Gaussian smearing of 0.2 eV. Each energy had a search for lower electronic states. rev-vdW-DF2's also tested for a magnet, and the other methods have spin only where it found one. Wavenumbers are with the slab held still, so by the reduced mass the stretch of a bond to one of its atoms is too low, by up to about half where that atom is much the lighter. Reactants and products are each at their lowest found, and apart, from runs that aren't among those timed here. Atoms count as bonded within 1.22 times the sum of their covalent radii plus 0.1 Å, and hollows of different stacking aren't told apart.", "search": "The learned potential PET-MAD began 18 scans and 40 guesses with the bonds half made, and refined the lowest, which it also tried at 24 other places. Another learned potential climbed from 32 copies of the lowest tops. DFT tried 4 of the lowest paths, and a lower one may exist. Moves between sites and conformers are taken to be faster than the step. One calculator jumped between all these structures, which is the likely cause of any warning on its trajectory's energy.", "known_errors": ["Against 15 barriers of small molecules on Ru, Rh, Ir and NiAl, derived from measurements (three are those of functionals that match molecular beams, one of them RPBE), the mean absolute error was 0.41 eV (46% of the mean size) in rev-vdW-DF2, 0.50 (55%) in r²SCAN+rVV10, 0.35 (39%) in optB88-vdW and 0.16 (18%) in RPBE. On average rev-vdW-DF2 put the 7 from the gas 0.56 eV (77%) too low, the 5 splittings on the surface 0.29 eV (31%) too low and the 3 recombinations 0.28 eV (22%) too high. In rev-vdW-DF2, 29 differences between them of over 0.2 eV (0.87 on average) were 58% off, and 86% had the right sign. So rev-vdW-DF2 missed our pass mark (0.2 eV and 25%, with differences under 50% off and 85% right in sign). RPBE met it. Trends between faces are barely tested. No measured case had a halogen, a precursor or a large ligand, or was on Mo or a silicide.", "In all 26 whole reactions that were checked against tabulated enthalpies (of metal halides, carbonyls and RuO₄), all four methods put the way from the gaseous precursor to the film too far uphill, by a mean 1.6 to 1.9 eV a molecule (47% to 57% of the mean size). Their spread doesn't show this error, and how it's shared among the steps is unknown.", "A random 162 steps were searched again on PET-MAD alone, about three times as hard and from another seed. In rev-vdW-DF2 its top was over 0.1 eV lower (about 14% of a typical barrier) in 24, and that much higher in 11. Only 10 of the lower ones were converged saddles that lead to the products, and those were at most 0.5 eV lower.", "As a test of the program alone, VASP made r²SCAN+rVV10 single points on the same structures for 1099 steps of smaller fragments without spin. Its barriers differed from our DFT code's by a mean 0.004 eV (0.6% of their mean size), and by at most 0.03."], "outcome": "The top is a saddle that was converged on DFT's forces, with a negative curvature along its mode. DFT relaxations from its two sides gave the structures before and after it. Those could stop at 0.05 eV/Å, so either may be a shelf and no true minimum.", "top_above_the_reactants_eV": {"rev-vdW-DF2": 0.15, "r²SCAN+rVV10": 0.15, "optB88-vdW": 0.14, "RPBE": 0.09, "range": "0.06 eV, 45% of their mean size (0.01 eV without RPBE)"}, "reaction_energy_eV": {"rev-vdW-DF2": -0.54, "r²SCAN+rVV10": -0.73, "optB88-vdW": -0.5, "RPBE": -0.73, "range": "0.23 eV, 37% of their mean size (0.23 eV without RPBE)", "signs": "agree"}, "rates": {"about": "By transition-state theory, at kT/h over the highest in free energy of the top and the two sides, with no tunnelling, diffusion or count of equivalent paths. Where two fragments meet, a constant is per site, and is to be multiplied by both coverages. The adsorbate's atoms vibrate harmonically on a rigid slab, with imaginary modes and those under 50 cm⁻¹ raised to that, which understates the entropy of what is loosely bound.", "°C": [200, 300, 400], "forward": {"rev-vdW-DF2_zero_point_change_to_the_top_eV": -0.04, "rev-vdW-DF2_prefactor_over_the_top_at_300_°C_per_s": "6.5e+12", "log10_rate_constant_per_s": {"rev-vdW-DF2": [11.6, 11.9, 12.0], "r²SCAN+rVV10": [11.6, 11.8, 12.0], "optB88-vdW": [11.7, 11.9, 12.1], "RPBE": [12.3, 12.4, 12.5], "range": [0.7, 0.6, 0.5], "range_without_RPBE": [0.1, 0.1, 0.1]}}, "backward": {"rev-vdW-DF2_zero_point_change_to_the_top_eV": -0.01, "rev-vdW-DF2_prefactor_over_the_top_at_300_°C_per_s": "9.8e+11", "log10_rate_constant_per_s": {"rev-vdW-DF2": [4.8, 6.1, 7.0], "r²SCAN+rVV10": [2.7, 4.3, 5.5], "optB88-vdW": [5.3, 6.5, 7.3], "RPBE": [3.4, 4.9, 6.0], "range": [2.6, 2.2, 1.8], "range_without_RPBE": [2.6, 2.2, 1.8]}}}, "in_rev-vdW-DF2": {"apart": {"Al(N(CH3)2)3Cl*": "Al to 2 Al and 1 Cu; N to 1 Al (×3)", "Al(N(CH3)2)2Cl*": "Al to 2 Al and 1 Cu; N to 1 Al (×2)", "N(CH3)2*": "N to 1 Al and 1 Cu"}, "along_the_path": {"before": {"eV_against_the_top_on_the_structures_mesh": -0.15, "parting_Al1–N6_Å": 2.11, "bonded": "Al to 2 Al and 1 Cu; N to 1 Al (×3)"}, "top": {"eV_against_the_top_on_the_structures_mesh": 0.0, "parting_Al1–N6_Å": 2.84, "bonded": "Al to 2 Al and 1 Cu; N to 1 Al (×3)"}, "after": {"eV_against_the_top_on_the_structures_mesh": -0.04, "parting_Al1–N6_Å": 3.5, "bonded": "Al to 2 Al and 1 Cu; N to 1 Al (×3)"}}, "at_the_top": {"bonds_to_the_slab_Å": {"Al1–Cu(s)": [2.44], "Al1–Al(s)": [3.05, 3.11], "N6–Al(s)": [1.86], "N15–Al(s)": [2.04], "N24–Al(s)": [1.99]}, "own_bonds_Å": {"C2–N6": 1.46, "N6–C7": 1.46, "Al1–N15": 1.98, "C11–N15": 1.48, "N15–C16": 1.49, "Al1–N24": 2.06, "C20–N24": 1.49, "N24–C25": 1.5, "Al1–Cl29": 2.19}, "bader_charge_e": -1.18, "bader_charges_e": {"Al1": 2.16, "C2": 0.31, "N6": -1.4, "C7": 0.32, "C11": 0.28, "N15": -1.49, "C16": 0.27, "C20": 0.28, "N24": -1.46, "C25": 0.25, "Cl29": -0.8}, "work_function_eV": {"clean": 4.58, "with_it": 4.23}, "d_band_centre_of_the_bonded_atoms_when_clean_eV": -3.3, "largest_move_of_a_slab_atom_Å": 0.85, "wavenumbers_cm-1": "66i 62 70 76 95 109 144 159 173 175 181 207 211 215 219 220 224 240 268 270 274 281 300 305 326 345 356 431 456 465 494 508 518 847 873 919 995 1009 1034 1066 1068 1070 1075 1084 1106 1121 1136 1139 1192 1199 1218 1375 1378 1380 1401 1402 1406 1406 1415 1417 1426 1430 1432 1434 1439 1448 1450 1452 1456 2844 2858 2897 2897 2903 2912 2914 2925 2946 2958 2966 2966 2969 2978 2993 2999 3002 3008", "structure_Å": "Al1 0.00 0.00 1.94; C2 2.98 -1.45 2.45; H3 2.83 -1.32 3.54; H4 3.93 -2.00 2.29; H5 3.11 -0.44 2.01; N6 1.85 -2.15 1.86; C7 1.62 -3.39 2.58; H8 2.53 -4.02 2.63; H9 1.30 -3.18 3.62; H10 0.84 -4.00 2.10; C11 -2.81 -0.21 2.68; H12 -2.97 0.81 2.31; H13 -3.77 -0.75 2.59; H14 -2.51 -0.17 3.74; N15 -1.77 -0.90 1.88; C16 -1.65 -2.29 2.41; H17 -1.30 -2.28 3.45; H18 -2.64 -2.78 2.37; H19 -0.96 -2.88 1.80; C20 -0.88 2.76 2.76; H21 -1.89 2.61 2.36; H22 -0.68 3.85 2.77; H23 -0.84 2.39 3.80; N24 0.12 2.05 1.92; C25 1.48 2.43 2.42; H26 1.59 2.15 3.48; H27 1.63 3.52 2.32; H28 2.26 1.92 1.83; Cl29 0.41 -0.21 4.09; Al(s) -1.96 -1.04 -0.14; Cu(s) 0.32 0.09 -0.48; Al(s) 1.50 -1.96 0.04; Al(s) 0.05 2.66 0.03"}}, "notes": ["Whatever has over nine atoms other than H is in a wider cell than the rest. Each energy is taken against its own cell's clean slab."], "doubts": ["Some of these results are doubtful; see the notes after them."], "notes_on_the_results": {"doubts": ["Al(N(CH3)2)3Cl* moves an atom of the slab by 0.77 Å, so it doesn't simply lie on the face as that was cut.", "The top moves an atom of the slab by 0.85 Å, so it doesn't simply lie on the face as that was cut."]}, "run_times": ["a search for a fragment's poses with the learned potential PET-MAD (125 atoms): 856 s on 16 vCPUs (Intel Xeon).", "a search for a step's saddles with the learned potential PET-MAD (125 atoms): 1,517 s on 16 vCPUs (AMD EPYC).", "rev-vdW-DF2 search for a saddle and its ends in our DFT code, with the learned potential PET-MAD choosing the steps, 2 runs (125 atoms): 1,061 to 1,143 s each on 16 vCPUs (AMD EPYC, Intel Xeon).", "rev-vdW-DF2 relaxation of a slab in our DFT code (96 atoms): 142 s on 16 vCPUs (Intel Xeon).", "rev-vdW-DF2 single point on a slab in our DFT code, with a search for lower electronic states, 3 runs (96 to 125 atoms): 40 to 392 s each on 16 vCPUs (Intel Xeon).", "r²SCAN+rVV10 single point on a slab in our DFT code, with a search for lower electronic states, 2 runs (96 to 125 atoms): 136 to 325 s each on 16 vCPUs (Intel Xeon).", "optB88-vdW single point on a slab in our DFT code, with a search for lower electronic states, 2 runs (96 to 125 atoms): 31 to 42 s each on 16 vCPUs (AMD EPYC).", "RPBE single point on a slab in our DFT code, with a search for lower electronic states, 2 runs (96 to 125 atoms): 27 to 45 s each on 16 vCPUs (AMD EPYC).", "searches for saddles and their ends with a learned potential, and not DFT (125 atoms): 33 s on one shared H100.", "rev-vdW-DF2 force constants of an adsorbate by finite differences in our DFT code, 5 runs (125 atoms): 697 to 2,860 s each on 16 vCPUs (AMD EPYC, Intel Xeon)."]}